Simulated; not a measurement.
{"formula": "Y6ScIn3", "space_group": "P2_1/m", "property": "altermagnetism and spin splitting", "method": {"name": "r²SCAN", "program": "dft", "known_error": "Its classing of a given order agreed with a second analysis for all 137 antiferromagnets in our tests, so it is as sure as the calculated order and structure."}, "notes": ["These values belong to the calculated collinear order, which may well not be the real one, and another order would have others.", "The remaining notes are on the crystal's structure and ground state.", "r²SCAN can give a metal moments that are too large, or that the real one lacks, and can choose the wrong order."], "caution": "The crystal's structure or ground state is in some doubt; see the notes after the results.", "values": {"is_altermagnet": false, "largest_spin_moment_within_a_sphere_μB": 0.74}, "structure": {"cell": {"a": 9.815, "b": 5.268, "c": 11.39, "beta": 103.29}, "sites": [["Y", "2e", 0.0524, 0.25, 0.4085], ["Y", "2e", 0.2274, 0.25, -0.0168], ["Y", "2e", 0.3696, 0.25, 0.2856], ["Y", "2e", 0.4074, 0.25, 0.6022], ["Y", "2e", 0.6883, 0.25, 0.2151], ["Y", "2e", 0.852, 0.25, 0.8176], ["Sc", "2e", 0.5409, 0.25, 0.9104], ["In", "2e", 0.1262, 0.25, 0.6978], ["In", "2e", 0.7218, 0.25, 0.5324], ["In", "2e", 0.9673, 0.25, 0.1127]], "relaxed_in": "r²SCAN", "starting_structure": "a calculated one from the Alexandria database"}, "ground_state": {"method": "r²SCAN", "program": "dft", "energy_above_hull_meV_per_atom": 76, "magnetic_order": "antiferromagnetic", "kind_of_order_is_decided_in_this_method": false}, "notes_on_the_results": {"notes": ["In the calculated order, spins are parallel out to 5.27 Å, and opposed in all of the Y3–Y3 pairs at 5.62 Å and in all of the Sc–Y3 pairs at 6.93 Å. That leaves out the Y atoms with smaller moments. An element's sites are numbered as they come in the structure. The real crystal's pattern can be another.", "It isn't an altermagnet, since a translation takes one spin's atoms to the other's, which makes the two spins' bands the same at every k-point. None of the orders that were searched is one.", "The remaining notes are on the crystal's structure and ground state.", "The magnetic order is undecided, since the lowest states are too close to rank with confidence."]}}